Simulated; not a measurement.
{"formula": "Pd2HfGa", "space_group": "Fm-3m", "property": "relaxed structure and ground state", "method": {"name": "SCAN", "program": "VASP 6.6.1", "in_general": "The crystal is relaxed with density functional theory in VASP, a plane-wave PAW code, using SCAN, a meta-GGA functional, with spin. DFT starts from a learned potential's guess (PET-MAD or PET-OMat) where that lies near the starting structure, and from the starting structure too where the guess goes far. A few collinear magnetic orders are tried wherever a moment survives, and the relaxation keeps the starting symmetry unless such an order lowers it. All this is at 0 K, for perfectly ordered crystals, without zero-point energy, spin–orbit coupling, a Hubbard U or long-range dispersion forces. VASP gives the energies, forces and stresses, and our own optimiser moves the atoms and the cell, with the stress corrected for the finite cutoff."}, "values": {"volume_Å3_per_atom": 15.91, "density_g_per_cm3": 12.03, "formation_energy_eV_per_atom": -0.777, "band_gap_eV": 0.0, "magnetic_order": "none"}, "structure": {"cell": {"a": 6.337}, "sites": [["Pd", "8c", 0.25, 0.25, 0.25], ["Hf", "4a", 0, 0, 0], ["Ga", "4b", 0.5, 0.5, 0.5]], "relaxed_in": "SCAN", "starting_structure": "a calculated one from the Alexandria database", "before_relaxation": {"space_group": "Fm-3m", "cell": {"a": 6.421}, "sites": [["Pd", "8c", 0.25, 0.25, 0.25], ["Hf", "4a", 0, 0, 0], ["Ga", "4b", 0.5, 0.5, 0.5]]}}, "notes_on_the_results": {"notes": ["Relaxed Pd₂HfGa: space group Fm-3m, 4 atoms in the primitive cell, 15.91 Å³ per atom, 12.03 g/cm³", "Neighbours: Pd has 4 Hf at 2.74 Å, 4 Ga at 2.74 Å and 6 Pd at 3.17 Å. Hf has 8 Pd at 2.74 Å and 6 Ga at 3.17 Å. Ga has 8 Pd at 2.74 Å and 6 Hf at 3.17 Å.", "Formation energy: −0.777 eV per atom, from fcc Pd (space group Fm-3m, ferromagnetic in SCAN, unlike the real metal), hcp Hf (space group P6_3/mmc) and α-Ga (space group Cmce).", "Magnetism: no moments. No lower state came from starting with parallel spins.", "Band gap (SCAN): none, so it is a metal. The density of states at the Fermi level, averaged over about 0.1 eV, is 0.53 per eV per atom."]}, "run_times": {"this_calculation": ["The learned potential PET-MAD, first guess at the structure, which DFT may not use (4 atoms): 13 s on 4 vCPUs (Intel Xeon).", "VASP, SCAN single point, 3 runs (4 atoms, light settings): from 2.4 min (7×7×7 k-mesh) to 12 min (4×4×4 k-mesh, spin-polarised) on 4 vCPUs (Intel Xeon), summing to 18 min.", "The learned potential PET-OMat, finite-difference Hessian to precondition DFT's relaxation, 2 runs (4 atoms): 8 to 10 s each on 4 vCPUs.", "VASP, SCAN relaxation (4 atoms, 7×7×7 k-mesh, 3 steps): 4.7 min on 4 vCPUs (Intel Xeon).", "VASP, SCAN relaxation (4 atoms, 12×12×12 k-mesh, 3 steps): 16 min on 16 vCPUs (AMD EPYC).", "VASP, SCAN single point with band energies (4 atoms, 9×9×9 k-mesh, bands at 72 k-points): 5.6 min on 4 vCPUs (Intel Xeon).", "Together these used 6.1 vCPU-hours."]}}